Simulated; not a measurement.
{"formula": "In2TeSe4", "space_group": "I4/m", "property": "large polarons", "method": {"name": "r²SCAN+rVV10, by Fröhlich's model and Feynman's solution of it, from the band masses, the Born charges and the vibrations at Γ, with the response to a field in r²SCAN", "program": "dft", "known_error": "In our tests on six simple semiconductors and halides, the electrons' coupling lay within 20% of the value that follows from measurements in five (listed by Devreese, arXiv:cond-mat/0004497) and was half of it in CuCl (whose measured phonon we took from memory), and holes, edges of d or f bands and compounds of Pb, Bi or Po weren't tested."}, "notes": ["Spin–orbit coupling is left out. Where the edge is made of the p, d or f levels of In or Te or Se, it can change a mass severalfold, and the other values change with the mass.", "Masses are in electron masses, at the polar phonons' energy from each band edge, and α is the Fröhlich coupling. The model leaves out short-range forces, which can trap a carrier whatever its α.", "Here k is in the reciprocal vectors of the cell that is given.", "The remaining notes are on the crystal's structure and ground state.", "The gap in r²SCAN+rVV10 is typically 20 to 30% too narrow, by our tests."], "structure": {"cell": {"a": 7.566, "c": 6.967}, "sites": [["In", "4d", 0, 0.5, 0.25], ["Te", "2a", 0, 0, 0], ["Se", "8h", 0.1891, 0.3236, 0]], "relaxed_in": "r²SCAN+rVV10", "starting_structure": "a calculated one from the Alexandria database"}, "values": {"electron_frohlich_coupling": 0.643, "electron_polaron_binding_meV": 14, "electron_polaron_mass_m_e": 0.25, "hole_frohlich_coupling": null, "hole_polaron_binding_meV": null, "hole_polaron_mass_m_e": null, "mean_longitudinal_polar_phonon_meV": 22}, "ground_state": {"method": "r²SCAN+rVV10", "program": "dft", "energy_above_hull_meV_per_atom": 0, "magnetic_order": "none"}, "notes_on_the_results": {"notes": ["ε∞ is 9.07 and ε₀ is 18.5, and 1/ε∞ − 1/ε₀, as a mean over directions, is 0.0544. The longitudinal polar modes that screen most lie between 17 and 27 meV.", "Electrons, at a point near k = (0.26, 0.14, 0): the conductivity mass is 0.22, and α uses ⟨√m⟩² = 0.23. Summed over the polar modes, α is 0.64, and with a mean phonon of 22 meV the length √(ħ/2mω) is 27.5 Å. The polaron is bound by 14.5 meV, and its mass is 0.25.", "Holes, at a point near k = (0.02, 0, 0.53): the conductivity mass is 2.0, and α uses ⟨√m⟩² = 2.9. Summed over the polar modes, α is 2.35, and with a mean phonon of 22 meV the length √(ħ/2mω) is 7.6 Å. The polaron is bound by 53.9 meV, and its mass is 4.4. With the band's anisotropy, the coupling is taken to add to the polaron's mass as α = 3.56 would in a round band. By direction and band, the masses run from about 0.69 to 9.1 or more, so one mass stands for them only roughly. None of these numbers for the holes counts as a value, since in r²SCAN+rVV10 another valley, or a flat stretch of the band, lies within 0.05 eV of their edge, and the model leaves that out."]}, "run_times": {"this_property": ["r²SCAN+rVV10 finite-difference Γ-point phonons with their ground state (7 atoms, 72 k-points): 75 s on 16 vCPUs (AMD EPYC).", "r²SCAN DFPT permittivity and Born charges with their ground state (7 atoms, 72 k-points, 480-point k-mesh for the field's response in a reduced basis): 2.5 min on 16 vCPUs (AMD EPYC).", "r²SCAN+rVV10 single point with band energies, 2 runs (7 atoms, 45 k-points): 7 s (bands at 197 k-points) and 10 s (bands at 393 k-points) on 16 vCPUs (AMD EPYC).", "r²SCAN+rVV10 single point with band energies, 4 runs (7 atoms, 45 k-points): from 6 s (bands at 1 k-point) to 13 s (bands at 15 k-points) on 4 vCPUs, summing to 39 s.", "Together these used 68 vCPU-minutes."]}}